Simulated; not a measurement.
{"material": "amorphous SiO₂/largely crystalline HfO₂ with an oxide layer of B, at 10.9×10¹⁴ cations/cm²", "family": "thinner and thicker dipole layers between amorphous silica and largely crystalline hafnia", "design": {"dopant": "B", "codopant": null, "share": 50, "cations": 12}, "added_cations_1e14_per_cm2": {"B": 10.88}, "method": "Learned potentials made this structure. NEP89 quenched the two films, and PET-MAD relaxed them, and then, with every mass set to 25 u, melted the middle of the stack at 5000 K, held it at 3200 K for 4.5 ps, cooled it to 1400 K in 9 ps and then to 100 K, and relaxed it. r²SCAN at 500 eV (PAW, Γ point, dipole correction) then relaxed it for up to 12 steps, towards 0.12 eV/Å. Atoms tagged 0 stayed where the potentials put them, and those tagged 2 moved as one body. The undoped stacks' and crystalline oxides' values were calculated beforehand in the DFT code, with the same PAW files. A threshold shift is the vacuum step of a blank, which is the same stack with a layer of HfO₂, less this stack's. The blank's layer has as many cations as this one. What HSE06 adds to the blank is taken from a blank with eight. No cell was tested for whether bonds still join the silica to the hafnia.", "check_against_measurements": "At this dose the method failed its check. With La, Al and Y, mean shifts from the blank were 0.37 V off, where predicting no shift gives 0.29, though the three came out in the measured order. From the stack with no layer, which wasn't the check's zero, they were 0.20 V off. The measured values were interpolated or scaled from other doses, and the other elements and quantities are unchecked at this one. No measured shift was compared for B.", "limits": "There is no silicon channel, gate metal or fixed charge, and the layer was put at the interface by hand. The potentials have no explicit long-range electrostatics. PET-MAD's energies favour large dipoles more than r²SCAN's do, so it probably exaggerates differences between layers. The slab's free faces can set its gap. The melt's height is fixed by an assumed volume for each oxide, which the added thickness mostly repeats.", "note": "This is one small glass. Its step scatters from glass to glass by 0.6 to 1.2 V, depending on the layer, so only the mean of many is a prediction. A state's shares are as the DFT code divides it among the atoms, and another division would give other shares.", "zero_of_the_shifts": "The blank only adds HfO₂ to HfO₂, which should shift nothing, yet its vacuum step lies 0.41 ± 0.05 V from that of the stack with no layer, for an unknown cause. So the zero of these shifts is unsure by about that much, and those from the blank were mostly more negative than the measured ones. This layer's mean shift is negative from the blank and positive from the stack with no layer, so the calculation doesn't show which way it moves a threshold.", "threshold_shift_of_all_cells_V": {"mean": -0.184, "standard_error": 0.105, "cells": 127, "mean_from_the_stack_with_no_layer": 0.22}, "r2SCAN": {"vacuum_step_hafnia_less_silica_eV": -1.592, "slab_gap_eV": 3.836, "highest_filled_state_shares": {"O": 0.96, "Si": 0.0, "Hf": 0.04, "B": 0.0}, "lowest_empty_state_shares": {"O": 0.45, "Si": 0.0, "Hf": 0.55, "B": 0.0}, "threshold_shift_V": -0.202, "largest_force_left_eV_per_angstrom": 0.082, "dopants": {"B": {"effective_coordination_number": 3.1, "oxygen_bond_angstrom": 1.384, "share_of_its_oxygens_on_Si": 0.3, "share_of_its_oxygens_on_Hf": 0.61}}, "Si_O_Si_bridges": 43, "oxygens_on_one_Si": 10, "O_O_bonds": 0}, "structure_from_the_learned_potentials": {"cell_angstrom": [10.5, 10.5, 30.0], "elements": "O O O O O O O O O O Si O O Si O Si O Si Si Si O O Si O Si Si O O O O O O O O O Si Si Si Si O O O O Si Si Si Si O O O O O O Si O Si Si Si O Si Si O O O Si O O O O O O O O O Hf O O Hf O O O O Hf Hf O Hf Hf O O O O O O O Hf Hf Hf O O O Hf O O O O Hf O O O O O Hf Hf O O O O Hf O O O Hf Hf O O Hf Hf O O O Hf O Hf O O Hf Hf O Hf O Hf O O O O B O B O B O B O B B O O B B O O O O B B O B B O O O O O O", "tags": "111111010110011001101100110001111110100000001100101011010100010101000000212212122222111121121111122112211112221212222211212122112222211111212211111111111111111111111111111111", "positions_angstrom": [[2.885, 6.492, 12.436], [0.512, 7.932, 16.216], [9.53, 10.241, 10.976], [1.404, 0.37, 9.957], [9.762, 4.255, 10.882], [10.152, 3.482, 14.053], [4.453, 9.65, 6.904], [10.078, 0.781, 13.402], [8.537, 1.467, 6.455], [9.066, 6.8, 11.015], [3.068, 5.133, 11.565], [7.376, 3.233, 5.142], [0.946, 4.693, 7.144], [3.817, 2.309, 12.467], [5.886, 10.498, 10.667], [6.876, 3.673, 9.066], [5.668, 2.308, 6.667], [6.034, 0.174, 12.274], [1.748, 1.902, 10.322], [7.638, 4.477, 6.183], [7.456, 4.791, 10.077], [6.963, 2.13, 9.576], [7.037, 1.801, 5.928], [3.736, 7.984, 8.963], [10.288, 1.916, 14.537], [10.415, 10.29, 9.65], [4.227, 7.091, 6.556], [0.634, 2.072, 6.736], [2.06, 8.692, 7.037], [9.497, 8.673, 12.985], [3.896, 3.955, 12.353], [3.764, 5.585, 10.172], [7.605, 0.174, 12.714], [0.689, 2.494, 11.404], [9.202, 5.961, 13.476], [10.15, 5.696, 7.168], [8.814, 7.248, 12.561], [1.544, 3.213, 7.473], [5.978, 0.838, 9.314], [6.539, 0.26, 5.55], [0.088, 8.867, 8.87], [5.784, 6.479, 8.533], [7.687, 3.846, 7.681], [4.573, 2.698, 7.793], [5.699, 7.779, 12.608], [4.669, 6.857, 9.697], [0.469, 8.68, 7.288], [9.09, 5.178, 6.043], [5.294, 7.414, 11.078], [5.279, 3.87, 8.708], [5.336, 9.34, 12.899], [10.352, 9.984, 6.512], [3.203, 1.898, 11.014], [9.167, 10.223, 12.553], [9.738, 0.863, 8.642], [9.658, 4.93, 14.641], [5.798, 6.813, 6.926], [8.962, 5.442, 10.147], [4.536, 1.378, 8.749], [9.944, 0.983, 7.042], [3.575, 8.362, 7.374], [7.272, 7.581, 12.694], [6.461, 5.6, 6.096], [0.349, 5.722, 15.412], [6.073, 9.755, 6.767], [5.272, 1.572, 12.651], [9.519, 5.755, 8.661], [6.605, 8.215, 6.615], [3.15, 3.108, 7.132], [6.627, 10.364, 8.183], [1.504, 2.949, 9.061], [10.481, 7.232, 6.771], [4.626, 1.371, 23.04], [9.965, 1.255, 21.115], [1.124, 8.092, 24.43], [1.121, 9.346, 22.847], [5.104, 6.041, 16.082], [6.373, 5.507, 23.33], [5.217, 0.204, 18.863], [1.126, 6.62, 23.042], [6.372, 4.132, 24.8], [8.12, 9.348, 22.847], [9.873, 5.509, 23.33], [4.626, 2.84, 24.432], [5.355, 2.892, 16.934], [1.268, 2.163, 21.003], [2.058, 9.625, 19.376], [6.378, 8.477, 20.731], [8.123, 6.623, 23.04], [8.501, 4.595, 15.737], [1.59, 4.02, 17.252], [1.127, 4.094, 22.85], [3.705, 8.339, 19.466], [6.428, 5.963, 21.191], [4.256, 7.159, 17.508], [1.034, 5.878, 20.299], [10.095, 7.804, 17.938], [2.875, 1.692, 24.857], [2.873, 4.133, 24.808], [10.476, 9.664, 18.642], [9.484, 0.732, 19.226], [9.869, 1.694, 24.857], [2.875, 6.944, 24.858], [6.21, 8.107, 17.702], [1.154, 1.137, 19.296], [5.675, 4.093, 18.43], [1.084, 3.887, 20.158], [6.373, 9.384, 24.805], [8.124, 1.376, 23.031], [4.624, 6.622, 23.038], [3.364, 2.414, 19.012], [9.871, 0.258, 23.331], [4.685, 1.462, 20.238], [6.372, 6.941, 24.857], [9.873, 6.944, 24.856], [4.63, 9.347, 22.845], [4.621, 4.095, 22.849], [2.873, 0.258, 23.33], [2.827, 0.561, 21.075], [3.427, 1.938, 16.062], [1.123, 1.37, 23.047], [4.618, 7.03, 20.734], [4.625, 8.092, 24.43], [10.129, 2.027, 17.674], [2.874, 9.385, 24.799], [8.124, 2.842, 24.426], [6.588, 10.212, 17.551], [6.196, 0.316, 21.239], [8.124, 4.1, 22.844], [6.378, 1.691, 24.854], [8.123, 8.092, 24.431], [9.872, 4.135, 24.801], [6.376, 0.255, 23.329], [2.905, 6.041, 21.168], [9.758, 6.095, 21.178], [1.899, 2.144, 17.562], [7.957, 7.122, 20.917], [8.304, 7.306, 18.983], [1.124, 2.843, 24.434], [3.194, 6.011, 14.737], [2.874, 5.505, 23.334], [9.868, 9.385, 24.802], [5.921, 2.967, 19.967], [4.884, 5.894, 19.087], [5.196, 6.832, 13.809], [6.772, 9.805, 20.537], [2.548, 6.14, 17.69], [0.494, 3.838, 11.22], [7.808, 10.07, 19.683], [2.487, 6.622, 13.725], [2.871, 1.838, 13.669], [0.755, 7.038, 15.237], [8.128, 6.706, 16.715], [7.594, 7.743, 17.588], [9.036, 1.731, 16.894], [2.404, 10.349, 17.493], [1.4, 7.358, 14.069], [7.986, 5.335, 16.773], [1.487, 5.303, 17.637], [3.587, 8.622, 16.418], [0.312, 5.788, 18.294], [1.076, 7.839, 19.582], [8.316, 8.944, 17.234], [4.809, 1.802, 16.356], [4.541, 6.263, 14.856], [9.026, 1.674, 15.561], [2.593, 1.276, 14.927], [2.908, 9.776, 16.283], [7.405, 4.729, 17.838], [5.515, 0.648, 16.161], [8.012, 1.238, 17.698], [1.534, 4.711, 11.29], [2.748, 10.373, 15.082], [1.189, 1.708, 15.397]]}, "structure_after_r2SCAN": {"cell_angstrom": [10.5, 10.5, 30.0], "elements": "O O O O O O O O O O Si O O Si O Si O Si Si Si O O Si O Si Si O O O O O O O O O Si Si Si Si O O O O Si Si Si Si O O O O O O Si O Si Si Si O Si Si O O O Si O O O O O O O O O Hf O O Hf O O O O Hf Hf O Hf Hf O O O O O O O Hf Hf Hf O O O Hf O O O O Hf O O O O O Hf Hf O O O O Hf O O O Hf Hf O O Hf Hf O O O Hf O Hf O O Hf Hf O Hf O Hf O O O O B O B O B O B O B B O O B B O O O O B B O B B O O O O O O", "tags": "111111010110011001101100110001111110100000001100101011010100010101000000212212122222111121121111122112211112221212222211212122112222211111212211111111111111111111111111111111", "positions_angstrom": [[2.883, 6.538, 12.386], [0.316, 8.164, 16.002], [9.409, 10.248, 10.917], [1.35, 0.376, 10.033], [9.753, 4.379, 10.938], [10.069, 3.633, 13.935], [4.453, 9.65, 6.904], [9.971, 0.886, 13.276], [8.537, 1.467, 6.455], [8.936, 6.904, 10.936], [3.07, 5.165, 11.53], [7.376, 3.233, 5.142], [0.946, 4.693, 7.144], [3.77, 2.378, 12.416], [5.838, 10.503, 10.667], [6.876, 3.673, 9.066], [5.668, 2.308, 6.667], [5.935, 0.184, 12.274], [1.695, 1.923, 10.328], [7.638, 4.477, 6.183], [7.444, 4.796, 10.076], [6.963, 2.129, 9.583], [7.037, 1.801, 5.928], [3.736, 7.984, 8.963], [10.128, 2.056, 14.376], [10.384, 10.284, 9.652], [4.227, 7.091, 6.556], [0.634, 2.072, 6.736], [2.06, 8.692, 7.037], [9.432, 8.745, 12.947], [3.935, 4.016, 12.316], [3.74, 5.588, 10.124], [7.505, 0.195, 12.712], [0.622, 2.543, 11.379], [9.108, 6.054, 13.362], [10.15, 5.696, 7.168], [8.718, 7.35, 12.484], [1.544, 3.213, 7.473], [5.978, 0.838, 9.314], [6.539, 0.26, 5.55], [0.088, 8.867, 8.87], [5.784, 6.479, 8.533], [7.687, 3.846, 7.681], [4.573, 2.698, 7.793], [5.614, 7.801, 12.621], [4.662, 6.854, 9.686], [0.469, 8.68, 7.288], [9.09, 5.178, 6.043], [5.256, 7.389, 11.093], [5.279, 3.87, 8.708], [5.216, 9.358, 12.897], [10.352, 9.984, 6.512], [3.17, 1.967, 10.968], [9.067, 10.28, 12.494], [9.738, 0.863, 8.642], [9.591, 5.075, 14.539], [5.798, 6.813, 6.926], [8.925, 5.495, 10.138], [4.536, 1.378, 8.749], [9.944, 0.983, 7.042], [3.575, 8.362, 7.374], [7.191, 7.685, 12.705], [6.461, 5.6, 6.096], [0.273, 5.926, 15.259], [6.073, 9.755, 6.767], [5.176, 1.577, 12.662], [9.519, 5.755, 8.661], [6.605, 8.215, 6.615], [3.15, 3.108, 7.132], [6.627, 10.364, 8.183], [1.504, 2.949, 9.061], [10.481, 7.232, 6.771], [4.391, 1.705, 22.837], [9.722, 1.494, 20.918], [0.889, 8.426, 24.227], [0.886, 9.68, 22.644], [4.916, 6.05, 16.141], [6.138, 5.841, 23.126], [4.992, 0.453, 18.649], [0.891, 6.954, 22.839], [6.137, 4.466, 24.597], [7.885, 9.682, 22.644], [9.638, 5.843, 23.126], [4.391, 3.174, 24.228], [5.195, 3.082, 16.661], [1.016, 2.422, 20.792], [1.805, 9.877, 19.183], [6.136, 8.763, 20.549], [7.888, 6.957, 22.836], [8.453, 4.764, 15.657], [1.3, 4.236, 17.031], [0.892, 4.428, 22.647], [3.463, 8.594, 19.275], [6.21, 6.261, 21.014], [3.989, 7.362, 17.406], [0.817, 6.138, 20.066], [9.847, 8.062, 17.703], [2.64, 2.027, 24.654], [2.638, 4.468, 24.605], [10.208, 9.918, 18.447], [9.23, 0.99, 19.017], [9.634, 2.028, 24.654], [2.64, 7.278, 24.654], [5.963, 8.313, 17.46], [0.909, 1.385, 19.094], [5.427, 4.386, 18.096], [0.872, 4.143, 19.938], [6.138, 9.718, 24.602], [7.889, 1.71, 22.828], [4.389, 6.956, 22.835], [3.133, 2.661, 18.746], [9.636, 0.592, 23.127], [4.471, 1.76, 19.977], [6.137, 7.275, 24.653], [9.638, 7.278, 24.652], [4.395, 9.681, 22.642], [4.386, 4.429, 22.646], [2.638, 0.592, 23.126], [2.604, 0.883, 20.875], [3.221, 2.103, 15.915], [0.888, 1.704, 22.844], [4.398, 7.309, 20.568], [4.39, 8.426, 24.226], [9.877, 2.266, 17.464], [2.639, 9.719, 24.595], [7.889, 3.176, 24.223], [6.355, 10.411, 17.343], [5.966, 0.623, 21.025], [7.889, 4.434, 22.641], [6.143, 2.025, 24.651], [7.888, 8.426, 24.228], [9.637, 4.469, 24.598], [6.141, 0.589, 23.126], [2.661, 6.341, 20.976], [9.544, 6.392, 20.967], [1.651, 2.375, 17.355], [7.738, 7.398, 20.701], [8.045, 7.551, 18.765], [0.889, 3.178, 24.231], [3.09, 6.083, 14.702], [2.64, 5.84, 23.131], [9.634, 9.719, 24.599], [5.666, 3.274, 19.649], [4.683, 6.159, 18.957], [5.158, 6.86, 13.864], [6.523, 10.088, 20.339], [2.301, 6.29, 17.659], [0.472, 3.896, 11.228], [7.558, 10.326, 19.469], [2.445, 6.712, 13.654], [2.713, 2.003, 13.551], [0.656, 7.248, 15.069], [7.912, 6.905, 16.505], [7.356, 7.948, 17.364], [8.802, 1.937, 16.674], [2.159, 10.527, 17.31], [1.403, 7.528, 13.956], [7.847, 5.53, 16.622], [1.204, 5.506, 17.46], [3.277, 8.745, 16.258], [0.024, 6.026, 18.073], [0.833, 8.095, 19.349], [8.085, 9.152, 17.007], [4.612, 1.982, 16.153], [4.436, 6.286, 14.865], [8.824, 1.838, 15.343], [2.418, 1.435, 14.793], [2.652, 9.93, 16.112], [7.231, 4.937, 17.673], [5.294, 0.813, 15.943], [7.774, 1.444, 17.467], [1.543, 4.725, 11.302], [2.557, 10.531, 14.916], [1.005, 1.848, 15.259]]}, "run_times": ["melt and quench of 2 cells with the learned potential PET-MAD, 64 runs (174 atoms): 2,327 to 4,877 s each on 4 vCPUs (AMD EPYC, Intel Xeon).", "r²SCAN relaxation, 128 runs (174 atoms): 106 to 581 s each on 16 vCPUs (AMD EPYC, Intel Xeon).", "HSE06 single point, 4 runs (174 atoms): 406 to 969 s each on 16 vCPUs (AMD EPYC, Intel Xeon)."]}